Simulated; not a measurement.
{"formula": "ZnSnSbAs", "space_group": "Cc", "property": "point defect", "of": {"defect": "Al on Sn's site"}, "method": {"name": "HSE06 supercell at one k-point, with the atoms held where r²SCAN+rVV10 left them after a search in PBEsol, and corrected for its size", "program": "VASP 6.6.1, with our DFT code for the band gap and the permittivities, and pydefect 0.10.1 for the correction"}, "notes": ["Charges from +1 to −1 were calculated, in a supercell of 48 atoms whose images lie 11.3 Å apart. There, at one mean-value k-point, away from Γ, VASP relaxed seven defect structures with PBEsol, and then, with r²SCAN+rVV10, the best at each charge that the defect held. A relaxation stops, often at its first step in the second functional, once it is predicted to gain under 4 meV more in the first or 8 meV in the second, and that gain is counted. One that runs out of steps may have up to 50 meV left. The size correction (after Kumagai and Oba) uses a static permittivity of 14.4 to 17.0 by axis, from our DFT code's perturbation theory with r²SCAN. That functional gives this crystal a direct gap of only 0.19 eV, so the permittivity is a rough one, from a coarse k-mesh that avoids the points of high symmetry.", "Only the nearest neighbours are listed, so longer bonds may be left out.", "A shallow level's depth isn't the hybrid's own, since the model takes its mass and permittivity from the study in r²SCAN.", "The remaining notes are on the crystal's structure and ground state.", "The ground state's two gaps alone don't show whether spin–orbit coupling has inverted the bands.", "With spin–orbit coupling a gap in r²SCAN+rVV10 is usually too narrow, unless the bands are inverted, so it needn't be nearer the real one than the gap without."], "caution": "Some of these results are doubtful; see the notes after them.", "structure": {"cell": {"a": 8.575, "b": 8.574, "c": 7.418, "beta": 125.18}, "sites": [["Zn", "4a", 0, 0.1393, 0], ["Sn", "4a", 0.025, 0.3851, 0.5], ["Sb", "4a", 0.1249, 0.1114, 0.7507], ["As", "4a", 0.1498, 0.3632, 0.2494]], "relaxed_in": "r²SCAN+rVV10", "starting_structure": "a calculated one from the Open Quantum Materials Database"}, "values": {"host_band_gap_eV": 0.51, "stable_charges": [0, -1], "transition_levels": [{"charges": "0/-1", "above_valence_band_eV": 0.01, "below_conduction_band_eV": 0.5, "kind": "shallow acceptor"}]}, "ground_state": {"method": "r²SCAN+rVV10", "program": "our DFT code", "energy_above_hull_meV_per_atom": 12, "magnetic_order": "none"}, "notes_on_the_results": {"notes": ["VASP then ran HSE06 on two of the defect's structures and on the perfect cell, with the atoms held. Those are the states that were stable in r²SCAN or might become so, and the hybrid hasn't tested any other charge. The valence-band top is the perfect cell's highest level, moved by r²SCAN's step from its k-point to the true top, and the gap of 0.5 eV is HSE06's by our DFT code. These values leave out spin–orbit coupling, which narrows the ground state's gap by 0.11 eV.", "As the Fermi level rises through the gap, the defect's charge goes from 0 to −1. (0/−1) is shallow: no deeper state of its hole was found, and a hydrogen-like model with a calculated band mass of 0.27 free-electron masses binds it by roughly 0.015 eV. No positive state was found to be stable in the gap.", "Counting from the valence-band top, the study from r²SCAN+rVV10's energies, in the same gap, has (0/−1) shallow, about 0.015 eV from the valence-band top by a hydrogen-like model.", "At a charge of −1, it has 2 As at 2.47 Å and 2 Sb at 2.67 Å, where Sn had 2 As at 2.63 Å and 2 Sb at 2.81 Å.", "In HSE06 some of the charge is in a band at a charge of 0, so that state is left out.", "These further numbers aren't settled. A state at a charge of 0 isn't counted, since some of the charge is in a band. If it is counted, then by HSE06's own states, at 0 and −1, (0/−1) lies 0.32 eV inside the valence band. The energy of so spread a hole depends on the cell. At its one k-point, the perfect crystal's highest filled level lies 0.58 eV below the valence-band top, and the hole gains up to 0.10 eV by exchange with itself.", "The remaining notes are on the crystal's structure and ground state.", "In r²SCAN+rVV10, a gap as narrow as this crystal's is often half the real one, or less."], "on_the_method": {"known_error": "Only two deep acceptors' levels were checked, which were 0.06 and 0.13 eV deeper than measured."}}, "run_times": {"this_property": ["Our DFT code, r²SCAN single point, 2 runs (8 atoms): 11 s (45 k-points) and 29 s (180 k-points) on 4 vCPUs (AMD EPYC).", "Our DFT code, r²SCAN single point with band energies (8 atoms, 5×5×5 k-mesh, bands at 194 k-points): 17 s on 16 vCPUs (AMD EPYC).", "Our DFT code, r²SCAN single point with band energies, 2 runs (8 atoms, 5×5×5 k-mesh): 19 s (bands at 5 k-points) and 26 s (bands at 20 k-points) on 4 vCPUs (AMD EPYC).", "Our DFT code, HSE06 single point with band energies, 2 runs (8 atoms, 75 k-points): 2.2 min (bands at 3 k-points) and 3.0 min (bands at 5 k-points) on 16 vCPUs (AMD EPYC).", "Our DFT code, r²SCAN single point with band energies (8 atoms, 75 k-points, bands at 4 k-points): 13 s on 4 vCPUs (AMD EPYC).", "Our DFT code, r²SCAN DFPT permittivity and Born charges with their ground state (8 atoms, 36 k-points): 1.9 min on 16 vCPUs (AMD EPYC).", "Our DFT code, r²SCAN DFPT Γ-point phonons with their ground state (8 atoms, 36 k-points): 28 s on 16 vCPUs (AMD EPYC).", "pydefect, finite-size charge corrections, 7 runs: 2 to 3 s each on 4 vCPUs (AMD EPYC), summing to 15 s.", "Its runs, timed or not, include those on the perfect crystal, and the semilocal search for the defect's structures."]}}